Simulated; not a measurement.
{"formula": "NaSb(PO4)2", "space_group": "C2/m", "property": "orbital make-up of the electronic states", "method": {"name": "r²SCAN, with Löwdin's projections of the states", "program": "our DFT code", "known_error": "In our tests on 61 crystals, our DFT code and VASP agreed within 0.05 eV on a centre and 1 point on a share nine times in ten, but another choice of orbitals often changes a share by 10 to 60% of itself, and typically moves a centre by 0.1 eV, or by 0.3 for an early metal's d and 0.7 for a metal's p."}, "notes": ["Our DFT code projects the states on free atoms' orbitals, made orthogonal by Löwdin's method, and our own script averages over energy, so counts and shares are approximate.", "A shell's centre is the mean energy of the middle 80% of its filled states, over all its element's atoms, and its marks are the means around their 10% and 90% points. Its count includes its share of the bonds, so a formally empty shell has one too.", "What a shell has below the lowest energy that is counted, as in the 2s bands of N, O and F, is left out, so its count can be short.", "Energies are from the valence-band top, and states are counted down to −12 eV, or −17 for Sb 5s. A shell may have gaps between its marks, so its centre is a mean and needn't be a level. Weight in a distant band can pull a mark far out, and the centre too.", "The shares of the highest filled and the lowest empty state are means over any states that are degenerate with them. Those within 0.3 eV can differ, since a flatter band nearby can outweigh that state.", "The rest of the states lies in shells that aren't named, such as most elements' outer s, or in no orbital, as between the atoms. Most metals' empty p shells aren't projected on, so their neighbours' counts and shares take in part of that weight.", "These states are calculated without spin–orbit coupling, which would split Sb 5p.", "The remaining notes are on the crystal's structure and ground state.", "The gap in r²SCAN is typically 20 to 30% too narrow, by our tests."], "structure": {"cell": {"a": 8.009, "b": 5.22, "c": 7.369, "beta": 89.99}, "sites": [["Na", "2a", 0, 0, 0], ["Sb", "2c", 0, 0, 0.5], ["P", "4i", 0.3543, 0, 0.2824], ["O", "4i", 0.2395, 0, 0.4534], ["O", "4i", 0.2733, 0, 0.1038], ["O", "8j", 0.0297, 0.259, 0.693]], "relaxed_in": "r²SCAN", "starting_structure": "a calculated one, made by putting other elements into a structure from the Materials Project or the Crystallography Open Database and relaxing it with the learned potential PET-OMat"}, "values": {"filled_shells": {"Sb 5s": {"electrons_per_atom": 0.7, "centre_eV": -10.44, "lower_mark_eV": -11.7, "upper_mark_eV": -5.0}, "Sb 5p": {"electrons_per_atom": 1.1, "centre_eV": -7.19, "lower_mark_eV": -9.3, "upper_mark_eV": -3.4}, "P 3p": {"electrons_per_atom": 1.1, "centre_eV": -5.42, "lower_mark_eV": -8.7, "upper_mark_eV": -1.9}, "O 2p": {"electrons_per_atom": 5.0, "centre_eV": -3.21, "lower_mark_eV": -7.6, "upper_mark_eV": -0.7}}, "shares_within_0.3_eV_of_the_valence_band_top_percent": {"O 2p": 96, "P 3p": 2, "the rest": 2}, "shares_within_0.3_eV_of_the_conduction_band_bottom_percent": {"Sb 5s": 42, "O 2p": 30, "P 3p": 5, "the rest": 23}, "shares_of_the_highest_filled_state_percent": {"O 2p": 97, "P 3p": 1, "the rest": 2}, "shares_of_the_lowest_empty_state_percent": {"Sb 5s": 36, "O 2p": 26, "P 3p": 2, "the rest": 35}}, "ground_state": {"method": "r²SCAN", "program": "our DFT code", "energy_above_hull_meV_per_atom": 9, "magnetic_order": "none"}, "run_times": {"this_property": ["Our DFT code, r²SCAN single point with density of states (12 atoms, 144 k-points, 1,352-point k-mesh for the density of states): 22 s on 16 vCPUs (Intel Xeon)."]}}